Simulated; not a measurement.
{"material": "amorphous B₅₃Si₄₇ oxynitride with 45% N", "nominal_atomic_percent": {"B": 21.93, "N": 26.38, "O": 32.24, "Si": 19.45}, "how_its_cells_were_made": "The learned potential PET-MAD-S 1.6 cooled 6 melts of about 100 atoms (starting temperature 3700 to 4200 K) at 100 to 120 K/ps, with its pressure corrected to DFT's, to 45% of their starting temperature, and then to 300 K in a few ps. VASP, in r²SCAN+rVV10 without spin, then relaxed each glass's atoms and volume at 0 K. Springs kept the hot anions from pairing. So fast a quench leaves more disorder than a real glass has, and the composition may really crystallise or unmix.", "caution": "Some of these results are doubtful; see the notes after them.", "cell": "Number 3 of 6. One cell's values scatter about the glass's.", "atoms_in_the_cell": {"B": 22, "N": 26, "O": 32, "Si": 19}, "structure": {"method": "A learned potential's quench, last relaxed in r²SCAN+rVV10 by our DFT code.", "cubic_cell_side_angstrom": 10.566, "positions_angstrom": {"B": [[2.79, 8.47, 9.04], [4.23, 3.95, 9.17], [8.71, 9.53, 4.2], [9.18, 10.54, 1.79], [10.3, 1.96, 1.66], [8.06, 1.36, 3.41], [2.24, 7.98, 0.75], [8.48, 7.43, 3.26], [2.37, 5.41, 3.07], [3.36, 4.85, 5.54], [5.6, 3.02, 9.95], [4.29, 6.7, 1.87], [4.76, 8.58, 0.56], [6.8, 0.89, 6.86], [1.78, 3.08, 2.8], [3.78, 9.1, 7.53], [7.61, 10.2, 7.94], [9.72, 3.6, 8.63], [5.37, 5.65, 6.31], [2.9, 2.68, 6.49], [5.93, 9.09, 6.59], [0.48, 7.38, 2.5]], "N": [[3.89, 3.58, 6.01], [7.02, 10.03, 6.6], [9.62, 9.47, 5.33], [5.8, 1.69, 6.26], [1.26, 8.38, 1.73], [0.14, 1.64, 5.34], [6.33, 4.76, 6.34], [0.99, 6.17, 3.0], [1.71, 3.12, 7.18], [1.79, 7.93, 9.92], [4.03, 6.05, 6.21], [6.63, 2.68, 0.3], [1.43, 6.14, 7.83], [3.24, 4.86, 8.74], [2.26, 5.04, 4.68], [7.97, 5.11, 0.78], [8.84, 0.1, 3.27], [7.77, 9.13, 8.86], [4.59, 9.63, 6.5], [5.34, 3.28, 8.52], [0.34, 2.76, 2.71], [5.77, 9.31, 0.24], [2.72, 9.75, 8.38], [10.53, 0.5, 1.43], [3.8, 7.8, 8.28], [3.71, 7.78, 0.99]], "O": [[8.01, 7.73, 0.57], [3.59, 6.11, 2.81], [4.29, 0.42, 4.16], [9.66, 3.02, 7.41], [6.31, 4.04, 2.61], [8.72, 7.35, 6.94], [0.35, 4.03, 9.21], [8.53, 2.48, 4.03], [7.87, 8.46, 3.95], [10.22, 4.36, 4.84], [4.59, 1.94, 1.98], [1.46, 9.9, 6.05], [0.25, 8.54, 7.77], [8.29, 10.23, 0.84], [1.12, 10.15, 3.67], [7.82, 6.24, 3.18], [6.9, 1.44, 2.75], [0.19, 6.92, 5.47], [9.23, 2.5, 0.98], [6.18, 7.8, 7.0], [2.32, 4.19, 2.29], [4.37, 3.51, 10.47], [5.64, 6.44, 1.66], [0.38, 0.77, 7.93], [8.56, 3.73, 9.28], [9.89, 6.63, 9.68], [2.76, 0.13, 1.83], [7.62, 1.03, 8.01], [2.53, 2.17, 3.51], [3.12, 1.32, 6.43], [7.38, 6.42, 8.99], [9.73, 7.76, 2.79]], "Si": [[6.89, 5.48, 2.1], [4.45, 0.66, 5.76], [3.24, 6.29, 7.74], [7.41, 9.15, 0.02], [1.25, 10.02, 7.62], [0.37, 10.54, 5.0], [1.25, 10.08, 2.08], [8.36, 6.4, 10.3], [9.96, 8.06, 6.24], [6.06, 2.56, 1.94], [1.63, 4.45, 8.27], [3.56, 1.12, 2.87], [0.69, 5.62, 4.59], [0.34, 2.11, 6.95], [7.5, 7.65, 7.95], [10.11, 2.86, 4.22], [5.48, 3.35, 6.78], [8.15, 3.47, 0.24], [0.62, 7.2, 8.91]]}}, "density": {"method": "The volume that VASP's r²SCAN+rVV10 gave after the learned potential's quench.", "known_error": "It was 4% from the measured density (root mean square) in 45 oxide glasses and dense films.", "g_per_cm3": 2.32}, "thermal_conductivity": {"method": "Calculated by the harmonic theory of Allen and Feldman, in r²SCAN+rVV10 without spin, by our plane-wave PAW DFT code. That relaxed the cell's atoms again at its volume, to 0.003 eV/Å, and found its force constants by perturbation theory, at 500 eV and Γ. They were interpolated to 4×4×4 wavevectors, with the long-ranged forces of the Born charges. A mode's diffusivity sums its couplings to the others by the heat flux, and we gave that sum's delta function a Gaussian's standard deviation of 2 meV, which is four spacings of the lower half of the modes. The modes have Bose–Einstein statistics, and the structure is frozen at every temperature. Anharmonicity, the long free paths of sound waves, any electrons' heat and a film's interfaces are left out.", "known_error": "It usually reads low, and it failed its check on films. For about 55 bulk oxide glasses at room temperature, it gave a median 0.8 of the measured value, and 0.65 to 1.1 for eight in ten. About a quarter of those were measured as diffusivities, which we multiplied by our own heat capacities. For 19 oxide and nitride films the median was 0.8 too, but that range was 0.5 to 1.6, and it predicted the changes between one laboratory's films no better than assuming none. In–Zn and In–Ga–Zn oxides read 0.45 to 0.75, and no oxide of Hf or Zr could be checked. Other temperatures are nearly unchecked, and the cold values can be much lower still, as Si₃N₄'s was at 100 K.", "at_300_k_w_per_m_k": 0.881, "along_x_y_and_z_at_300_k_w_per_m_k": [0.947, 0.977, 0.719], "by_temperature_w_per_m_k": {"100 K": 0.371, "150 K": 0.552, "200 K": 0.691, "250 K": 0.797, "300 K": 0.881, "400 K": 1.0, "500 K": 1.08, "600 K": 1.14}}, "dielectric_response": {"method": "Perturbation theory in r²SCAN+rVV10 by our DFT code, on a shifted 2×2×2 mesh, with the ions' part from the harmonic modes at Γ. One soft mode can dominate that part in a cell.", "known_error": "These weren't themselves checked against measurements. In 356 oxide cells both constants were a median 2% above those of a method in VASP, whose static constant erred by about 25% against measured oxides. That one was 1.6 to 1.8 times too high for five of nine films with much La or Zr, and only 0.4 to 0.6 of the four highest measured constants, those of Nb₂O₅, SrTa₂O₆, LaLuO₃ and a bismuth borate.", "electronic_dielectric_constant": 2.8, "static_dielectric_constant": 4.9, "mean_born_charges_e": {"B": 2.03, "N": -1.98, "O": -1.73, "Si": 3.27}}, "notes_on_the_results": {"caution": ["In this cell, as last relaxed in r²SCAN+rVV10 by our DFT code, boron has only two neighbours within 2 Å at 2 of 22 sites. The learned potential's fast quench often leaves such atoms, which a real glass needn't have. In r²SCAN+rVV10, cells with them typically have a harmonic mode at 1,800 to 2,100 cm⁻¹, which cells without them lack."]}, "run_times": ["r²SCAN+rVV10 relaxation, perturbation theory with a field and Allen–Feldman sums in our DFT code (99 atoms): 339 s on 16 vCPUs (AMD EPYC)."]}